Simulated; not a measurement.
{"formula": "Sr4AuGa3", "space_group": "Pmm2", "property": "Mössbauer parameters", "of": {"nucleus": "197Au"}, "method": {"name": "r²SCAN", "program": "dft", "known_error": "Those of linear gold(I) were 11 to 38% too small, and those of square-planar gold(III) up to 1.9 mm/s off, most of all where the measured one is near zero."}, "notes": ["Spin–orbit coupling is left out, which can move the gradients at and beside Au. In our tests it moved some heavy elements' by next to nothing, and Bi's in Bi₂Se₃ by over half.", "The line was fitted to shifts from −1.47 to +2.45 mm/s, so one outside that range may be further off."], "values": {"sites": {"Au": {"isomer_shift_mm_per_s": null, "quadrupole_splitting_mm_per_s": -2.45, "Vzz_1e21_V_per_m2": -22.9, "asymmetry": 0.22, "Vzz_axis": "along a"}}}, "structure": {"cell": {"a": 4.473, "b": 4.842, "c": 11.381}, "sites": [["Sr", "1a", 0, 0, 0], ["Sr", "1b", 0, 0.5, 0.4978], ["Sr", "1c", 0.5, 0, 0.7146], ["Sr", "1d", 0.5, 0.5, 0.2125], ["Au", "1a", 0, 0, 0.2963], ["Ga", "1b", 0, 0.5, 0.7969], ["Ga", "1c", 0.5, 0, 0.4109], ["Ga", "1d", 0.5, 0.5, 0.9158]], "relaxed_in": "r²SCAN", "starting_structure": "a calculated one from the Alexandria database"}, "ground_state": {"method": "r²SCAN", "program": "dft", "energy_above_hull_meV_per_atom": 46, "magnetic_order": "none"}, "notes_on_the_results": {"notes": ["The parameters are for atoms at rest. Velocities are for the γ ray of 77.3 keV. The splitting has the sign of eQVzz, for the ground level's tabulated quadrupole moment Q of +547 mb (Stone, IAEA, INDC(NDS)-0833, 2021).", "At Au the isomer shift comes out as +5.79 mm/s.", "By Löwdin's projections in the DFT code, Au's d orbitals hold 9.63 electrons, and dxy + dx²−y² − (dxz + dyz)/2 − dz² is +0.06, with z along the axis of Vzz. These counts move charge from anions to cations, so they compare only between sites with like neighbours, and to about 0.03 electron. A positive imbalance makes Vzz more positive, but uneven p orbitals, which aren't counted, often outweigh it.", "The isomer shift is against a source in Pt, from the density at the nucleus by a straight line that is fitted to the measured shifts of 12 sites. It misses those by nearly a fifth of their range, so the shift isn't given as a value."]}, "run_times": {"this_property": ["r²SCAN single point with electric field gradients (8 atoms, 1,560 k-points): 2.0 min on 4 vCPUs (Intel Xeon).", "r²SCAN single point with electric field gradients on a coarser k-mesh as a check (8 atoms, 720 k-points): 2.0 min on 4 vCPUs (Intel Xeon).", "r²SCAN single point (8 atoms, 336 k-points): 47 s on 4 vCPUs (AMD EPYC).", "Together these used 19 vCPU-minutes."]}}